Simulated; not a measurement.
{"material": "amorphous Al₀.₆La₀.₄O₁.₅ on 4H-SiC", "family": "amorphous insulators on GaN and silicon carbide", "design": {"channel": "4H-SiC", "host": "Al", "guest": "La", "share": 0.4, "nitrogen": 0}, "what": "one periodic stack of amorphous Al₀.₆La₀.₄O₁.₅ and 4H-SiC(0001), with two interfaces", "formula": "Al24La16C120H24O72Si120", "method": "Quenched from the melt with the learned potential PET-MAD, and partly relaxed in r²SCAN with the channel's inner planes held. The barriers use this stack's line-up, HSE06 edges for the channel, and dielectric-dependent PBE0 edges for the vibrating glass. The channel is two mirrored halves, whose backs are capped with hydrogen and face each other across a gap.", "check_against_measurements": {"summary": "Barriers for holes were compared with 18 photoemission values from three groups, mostly of simple oxides on GaN. A change of insulator within one group's values was 0.63 eV off, against 1.03 eV for predicting no change, but among the metal oxides alone it was hardly better than predicting no change. Barriers for electrons failed the same check (1.6 eV off, no better than no change), and oxynitrides, the interface's own dipole and the other properties are unchecked.", "properties": {"barrier for holes": {"bar": "missed, with an error in a change of 0.63 eV, where 0.5 was allowed and predicting no change gives 1.03", "least_change_taken_as_resolved": "0.65 eV"}}, "failed": {"barrier for electrons": "an error in a change of 1.63 eV, against a bar of 0.50 and 1.60 for predicting no change"}}, "known_limit": "Against 12 measured cases on GaN and SiC, ten of this method's conduction edges were within about 0.8 eV, as often high as low. MgO's was about 3 eV too low, and that of an oxide of Al and Ti 1.5 eV too high. So a change in the barrier for electrons between insulators was no better than predicting none.", "caveats": ["By our own rule, a cell is partly crystallised if its cations' strongest Bragg peak is over half a perfect crystal's. Glassy ones have 0.15 to 0.4 of it, and some lie between.", "The hybrid's gaps of these glasses can miss those of real films by about 2 eV either way. Silica's is 9.9 eV against a measured 8.9 (Afanas'ev and Stesmans, 2000), and MgO's barriers on GaN are 2.3 eV for holes and 0.1 for electrons, against a measured 1.2 and 2.8 (Supardan and colleagues, 2019)."], "against_photoemission": "This very pair wasn't compared. In the check's Al₂O₃ on 4H-SiC, the insulator's conduction edge over the channel's valence edge is 0.82 eV below one group's measured value, and the barrier for holes is 0.71 eV above one group's measured value. This design may miss by another amount.", "quench_ps": 13.8, "partly_crystallised": false, "strongest_bragg_peak_of_the_cations": 0.347, "barriers_ev": {"electrons": 0.843, "holes": 2.344}, "r2scan_gap_at_one_k_point_ev": 2.784, "largest_force_left_ev_angstrom": 0.066, "structure_from_learned_potential": {"lattice_angstrom": [[9.228, 5.328, 0.0], [-9.228, 5.328, 0.0], [0.0, 0.0, 45.19]], "sites_fractional": [["Si", 0.9973, 0.4944, 0.6071], ["Si", 0.1681, 0.8359, 0.6056], ["Si", 0.0033, 0.9989, 0.6047], ["Si", 0.1636, 0.3276, 0.6063], ["Si", 0.338, 0.6717, 0.6068], ["Si", 0.3362, 0.166, 0.6072], ["Si", 0.4958, 0.5013, 0.6068], ["Si", 0.6708, 0.8376, 0.6069], ["Si", 0.5035, 0.0004, 0.6056], ["Si", 0.6674, 0.3309, 0.6065], ["Si", 0.8317, 0.6643, 0.6071], ["Si", 0.8373, 0.1697, 0.6048], ["C", 0.1663, 0.6657, 0.5944], ["C", 0.3364, 0.0006, 0.5924], ["C", 0.171, 0.166, 0.5921], ["C", 0.3302, 0.5006, 0.5931], ["C", 0.5032, 0.8348, 0.5923], ["C", 0.5015, 0.3347, 0.5939], ["C", 0.6664, 0.6677, 0.5936], ["C", 0.8359, 0.0015, 0.5923], ["C", 0.6678, 0.1668, 0.5921], ["C", 0.8328, 0.4982, 0.5931], ["C", 0.999, 0.8295, 0.5921], ["C", 0.0018, 0.3342, 0.5916], ["Si", 0.1663, 0.666, 0.5512], ["Si", 0.3337, 0.0003, 0.5505], ["Si", 0.1678, 0.1668, 0.5506], ["Si", 0.3326, 0.5002, 0.551], ["Si", 0.5005, 0.8334, 0.5505], ["Si", 0.5001, 0.3336, 0.5511], ["Si", 0.6666, 0.667, 0.5511], ["Si", 0.8335, 0.0001, 0.5505], ["Si", 0.6667, 0.1668, 0.5503], ["Si", 0.8331, 0.4996, 0.5509], ["Si", 0.9995, 0.8322, 0.5505], ["Si", 0.0005, 0.3338, 0.5503], ["C", 0.1667, 0.5, 0.5369], ["C", 0.3333, 0.8333, 0.5369], ["C", 0.1667, 1.0, 0.5369], ["C", 0.3333, 0.3333, 0.5369], ["C", 0.5, 0.6667, 0.5369], ["C", 0.5, 0.1667, 0.5369], ["C", 0.6667, 0.5, 0.5369], ["C", 0.8333, 0.8333, 0.5369], ["C", 0.6667, 1.0, 0.5369], ["C", 0.8333, 0.3333, 0.5369], ["C", 0.0, 0.6667, 0.5369], ["C", 0.0, 0.1667, 0.5369], ["Si", 0.1667, 0.5, 0.495], ["Si", 0.3333, 0.8333, 0.495], ["Si", 0.1667, 1.0, 0.495], ["Si", 0.3333, 0.3333, 0.495], ["Si", 0.5, 0.6667, 0.495], ["Si", 0.5, 0.1667, 0.495], ["Si", 0.6667, 0.5, 0.495], ["Si", 0.8333, 0.8333, 0.495], ["Si", 0.6667, 1.0, 0.495], ["Si", 0.8333, 0.3333, 0.495], ["Si", 0.0, 0.6667, 0.495], ["Si", 0.0, 0.1667, 0.495], ["C", 0.1667, 0.6667, 0.481], ["C", 0.3333, 0.0, 0.481], ["C", 0.1667, 0.1667, 0.481], ["C", 0.3333, 0.5, 0.481], ["C", 0.5, 0.8333, 0.481], ["C", 0.5, 0.3333, 0.481], ["C", 0.6667, 0.6667, 0.481], ["C", 0.8333, 0.0, 0.481], ["C", 0.6667, 0.1667, 0.481], ["C", 0.8333, 0.5, 0.481], ["C", 0.0, 0.8333, 0.481], ["C", 0.0, 0.3333, 0.481], ["Si", 0.1667, 0.6667, 0.4393], ["Si", 0.3333, 0.0, 0.4393], ["Si", 0.1667, 0.1667, 0.4393], ["Si", 0.3333, 0.5, 0.4393], ["Si", 0.5, 0.8333, 0.4393], ["Si", 0.5, 0.3333, 0.4393], ["Si", 0.6667, 0.6667, 0.4393], ["Si", 0.8333, 0.0, 0.4393], ["Si", 0.6667, 0.1667, 0.4393], ["Si", 0.8333, 0.5, 0.4393], ["Si", 0.0, 0.8333, 0.4393], ["Si", 0.0, 0.3333, 0.4393], ["C", 1.0, 0.5, 0.4255], ["C", 0.1667, 0.8333, 0.4255], ["C", 0.0, 0.0, 0.4255], ["C", 0.1667, 0.3333, 0.4255], ["C", 0.3333, 0.6667, 0.4255], ["C", 0.3333, 0.1667, 0.4255], ["C", 0.5, 0.5, 0.4255], ["C", 0.6667, 0.8333, 0.4255], ["C", 0.5, 1.0, 0.4255], ["C", 0.6667, 0.3333, 0.4255], ["C", 0.8333, 0.6667, 0.4255], ["C", 0.8333, 0.1667, 0.4255], ["Si", 1.0, 0.5, 0.3836], ["Si", 0.1667, 0.8333, 0.3836], ["Si", 0.0, 0.0, 0.3836], ["Si", 0.1667, 0.3333, 0.3836], ["Si", 0.3333, 0.6667, 0.3836], ["Si", 0.3333, 0.1667, 0.3836], ["Si", 0.5, 0.5, 0.3836], ["Si", 0.6667, 0.8333, 0.3836], ["Si", 0.5, 1.0, 0.3836], ["Si", 0.6667, 0.3333, 0.3836], ["Si", 0.8333, 0.6667, 0.3836], ["Si", 0.8333, 0.1667, 0.3836], ["C", 0.1667, 0.6667, 0.3696], ["C", 0.3333, 0.0, 0.3696], ["C", 0.1667, 0.1667, 0.3696], ["C", 0.3333, 0.5, 0.3696], ["C", 0.5, 0.8333, 0.3696], ["C", 0.5, 0.3333, 0.3696], ["C", 0.6667, 0.6667, 0.3696], ["C", 0.8333, 0.0, 0.3696], ["C", 0.6667, 0.1667, 0.3696], ["C", 0.8333, 0.5, 0.3696], ["C", 0.0, 0.8333, 0.3696], ["C", 0.0, 0.3333, 0.3696], ["H", 0.1667, 0.6667, 0.3459], ["H", 0.3333, 0.0, 0.3459], ["H", 0.1667, 0.1667, 0.3459], ["H", 0.3333, 0.5, 0.3459], ["H", 0.5, 0.8333, 0.3459], ["H", 0.5, 0.3333, 0.3459], ["H", 0.6667, 0.6667, 0.3459], ["H", 0.8333, 0.0, 0.3459], ["H", 0.6667, 0.1667, 0.3459], ["H", 0.8333, 0.5, 0.3459], ["H", 0.0, 0.8333, 0.3459], ["H", 0.0, 0.3333, 0.3459], ["Si", 0.9965, 0.505, 0.9994], ["Si", 0.167, 0.8404, 0.0018], ["Si", 0.0007, 0.002, 0.0004], ["Si", 0.1642, 0.3367, 0.0002], ["Si", 0.3221, 0.66, 0.9975], ["Si", 0.3318, 0.17, 0.0005], ["Si", 0.5006, 0.5014, 0.0001], ["Si", 0.6573, 0.8298, 0.9984], ["Si", 0.4962, 0.0052, 0.9993], ["Si", 0.6666, 0.3375, 0.0008], ["Si", 0.8332, 0.6787, 0.9991], ["Si", 0.8347, 0.1716, 0.9995], ["C", 0.163, 0.6678, 0.0136], ["C", 0.3347, 0.0059, 0.0151], ["C", 0.1649, 0.17, 0.0137], ["C", 0.3318, 0.5007, 0.0134], ["C", 0.4923, 0.8332, 0.0115], ["C", 0.5003, 0.3355, 0.0142], ["C", 0.6641, 0.6702, 0.0141], ["C", 0.8288, 0.0003, 0.0119], ["C", 0.6675, 0.1694, 0.0134], ["C", 0.8311, 0.5064, 0.0129], ["C", 0.9992, 0.8379, 0.015], ["C", 0.9978, 0.3373, 0.0138], ["Si", 0.1662, 0.6664, 0.0555], ["Si", 0.334, 0.0011, 0.0561], ["Si", 0.1665, 0.1671, 0.0557], ["Si", 0.3331, 0.5004, 0.0554], ["Si", 0.4981, 0.8328, 0.0547], ["Si", 0.5003, 0.3338, 0.0559], ["Si", 0.6664, 0.6676, 0.0556], ["Si", 0.8321, 0.9997, 0.0551], ["Si", 0.6669, 0.1669, 0.0557], ["Si", 0.833, 0.5015, 0.0554], ["Si", 0.9996, 0.8341, 0.0561], ["Si", 0.9995, 0.3341, 0.0557], ["C", 0.1667, 0.5, 0.0695], ["C", 0.3333, 0.8333, 0.0695], ["C", 0.1667, 1.0, 0.0695], ["C", 0.3333, 0.3333, 0.0695], ["C", 0.5, 0.6667, 0.0695], ["C", 0.5, 0.1667, 0.0695], ["C", 0.6667, 0.5, 0.0695], ["C", 0.8333, 0.8333, 0.0695], ["C", 0.6667, 1.0, 0.0695], ["C", 0.8333, 0.3333, 0.0695], ["C", 0.0, 0.6667, 0.0695], ["C", 0.0, 0.1667, 0.0695], ["Si", 0.1667, 0.5, 0.1114], ["Si", 0.3333, 0.8333, 0.1114], ["Si", 0.1667, 1.0, 0.1114], ["Si", 0.3333, 0.3333, 0.1114], ["Si", 0.5, 0.6667, 0.1114], ["Si", 0.5, 0.1667, 0.1114], ["Si", 0.6667, 0.5, 0.1114], ["Si", 0.8333, 0.8333, 0.1114], ["Si", 0.6667, 1.0, 0.1114], ["Si", 0.8333, 0.3333, 0.1114], ["Si", 0.0, 0.6667, 0.1114], ["Si", 0.0, 0.1667, 0.1114], ["C", 0.1667, 0.6667, 0.1254], ["C", 0.3333, 0.0, 0.1254], ["C", 0.1667, 0.1667, 0.1254], ["C", 0.3333, 0.5, 0.1254], ["C", 0.5, 0.8333, 0.1254], ["C", 0.5, 0.3333, 0.1254], ["C", 0.6667, 0.6667, 0.1254], ["C", 0.8333, 0.0, 0.1254], ["C", 0.6667, 0.1667, 0.1254], ["C", 0.8333, 0.5, 0.1254], ["C", 0.0, 0.8333, 0.1254], ["C", 0.0, 0.3333, 0.1254], ["Si", 0.1667, 0.6667, 0.1672], ["Si", 0.3333, 0.0, 0.1672], ["Si", 0.1667, 0.1667, 0.1672], ["Si", 0.3333, 0.5, 0.1672], ["Si", 0.5, 0.8333, 0.1672], ["Si", 0.5, 0.3333, 0.1672], ["Si", 0.6667, 0.6667, 0.1672], ["Si", 0.8333, 0.0, 0.1672], ["Si", 0.6667, 0.1667, 0.1672], ["Si", 0.8333, 0.5, 0.1672], ["Si", 0.0, 0.8333, 0.1672], ["Si", 0.0, 0.3333, 0.1672], ["C", 1.0, 0.5, 0.181], ["C", 0.1667, 0.8333, 0.181], ["C", 0.0, 0.0, 0.181], ["C", 0.1667, 0.3333, 0.181], ["C", 0.3333, 0.6667, 0.181], ["C", 0.3333, 0.1667, 0.181], ["C", 0.5, 0.5, 0.181], ["C", 0.6667, 0.8333, 0.181], ["C", 0.5, 1.0, 0.181], ["C", 0.6667, 0.3333, 0.181], ["C", 0.8333, 0.6667, 0.181], ["C", 0.8333, 0.1667, 0.181], ["Si", 1.0, 0.5, 0.2229], ["Si", 0.1667, 0.8333, 0.2229], ["Si", 0.0, 0.0, 0.2229], ["Si", 0.1667, 0.3333, 0.2229], ["Si", 0.3333, 0.6667, 0.2229], ["Si", 0.3333, 0.1667, 0.2229], ["Si", 0.5, 0.5, 0.2229], ["Si", 0.6667, 0.8333, 0.2229], ["Si", 0.5, 1.0, 0.2229], ["Si", 0.6667, 0.3333, 0.2229], ["Si", 0.8333, 0.6667, 0.2229], ["Si", 0.8333, 0.1667, 0.2229], ["C", 0.1667, 0.6667, 0.2368], ["C", 0.3333, 0.0, 0.2368], ["C", 0.1667, 0.1667, 0.2368], ["C", 0.3333, 0.5, 0.2368], ["C", 0.5, 0.8333, 0.2368], ["C", 0.5, 0.3333, 0.2368], ["C", 0.6667, 0.6667, 0.2368], ["C", 0.8333, 0.0, 0.2368], ["C", 0.6667, 0.1667, 0.2368], ["C", 0.8333, 0.5, 0.2368], ["C", 0.0, 0.8333, 0.2368], ["C", 0.0, 0.3333, 0.2368], ["H", 0.1667, 0.6667, 0.2605], ["H", 0.3333, 0.0, 0.2605], ["H", 0.1667, 0.1667, 0.2605], ["H", 0.3333, 0.5, 0.2605], ["H", 0.5, 0.8333, 0.2605], ["H", 0.5, 0.3333, 0.2605], ["H", 0.6667, 0.6667, 0.2605], ["H", 0.8333, 0.0, 0.2605], ["H", 0.6667, 0.1667, 0.2605], ["H", 0.8333, 0.5, 0.2605], ["H", 0.0, 0.8333, 0.2605], ["H", 0.0, 0.3333, 0.2605], ["O", 0.8452, 0.1854, 0.641], ["O", 0.3974, 0.8876, 0.9035], ["O", 0.534, 0.8206, 0.7001], ["O", 0.9778, 0.4758, 0.6439], ["O", 0.26, 0.5175, 0.8408], ["O", 0.7134, 0.493, 0.8759], ["La", 0.6487, 0.248, 0.7365], ["Al", 0.6577, 0.3182, 0.8883], ["O", 0.8648, 0.4285, 0.6977], ["O", 0.818, 0.4757, 0.7641], ["O", 0.4455, 0.3039, 0.7582], ["O", 0.8379, 0.7091, 0.9641], ["Al", 0.018, 0.1597, 0.9414], ["O", 0.9495, 0.3348, 0.806], ["O", 0.9792, 0.496, 0.9627], ["O", 0.1592, 0.6052, 0.7038], ["O", 0.1459, 0.2762, 0.9143], ["Al", 0.5599, 0.6426, 0.9394], ["O", 0.4105, 0.9182, 0.8272], ["La", 0.0793, 0.8148, 0.8083], ["La", 0.6557, 0.843, 0.7477], ["O", 0.2615, 0.0802, 0.8079], ["O", 0.4783, 0.501, 0.6428], ["Al", 0.2365, 0.4695, 0.931], ["La", 0.6415, 0.9891, 0.9227], ["Al", 0.1515, 0.2185, 0.8785], ["O", 0.2939, 0.6303, 0.9618], ["La", 0.4084, 0.7541, 0.8665], ["O", 0.6705, 0.8537, 0.6436], ["O", 0.1747, 0.8582, 0.967], ["Al", 0.0169, 0.4398, 0.7171], ["O", 0.0019, 0.01, 0.9638], ["O", 0.0318, 0.2857, 0.7055], ["O", 0.974, 0.7402, 0.7264], ["O", 0.6969, 0.1524, 0.6874], ["O", 0.3468, 0.1547, 0.6438], ["O", 0.9311, 0.0064, 0.7296], ["O", 0.6379, 0.1933, 0.7912], ["O", 0.2005, 0.9919, 0.7511], ["La", 0.9056, 0.0528, 0.6752], ["La", 0.0089, 0.6817, 0.676], ["Al", 0.2738, 0.159, 0.7728], ["O", 0.4113, 0.4429, 0.7055], ["O", 0.6686, 0.3232, 0.9629], ["La", 0.2512, 0.4666, 0.7893], ["O", 0.4122, 0.5825, 0.9156], ["Al", 0.5174, 0.8449, 0.6621], ["O", 0.0079, 0.994, 0.6401], ["O", 0.013, 0.2327, 0.8598], ["O", 0.5515, 0.6263, 0.8587], ["O", 0.5094, 0.5031, 0.9644], ["Al", 0.8021, 0.1823, 0.7914], ["Al", 0.8822, 0.8468, 0.9361], ["O", 0.8252, 0.6517, 0.6435], ["La", 0.0093, 0.4415, 0.8617], ["Al", 0.3981, 0.4661, 0.8472], ["O", 0.1017, 0.0381, 0.87], ["Al", 0.9996, 0.1994, 0.7427], ["O", 0.0946, 0.9651, 0.6905], ["O", 0.1515, 0.2287, 0.765], ["O", 0.4954, 0.9267, 0.7634], ["O", 0.5025, 0.0317, 0.9628], ["O", 0.1474, 0.3307, 0.9637], ["Al", 0.237, 0.0052, 0.6665], ["O", 0.1731, 0.8503, 0.6421], ["Al", 0.4807, 0.4712, 0.7414], ["O", 0.1493, 0.3098, 0.6419], ["La", 0.6186, 0.489, 0.6786], ["O", 0.1434, 0.8074, 0.8602], ["La", 0.2712, 0.4815, 0.6757], ["O", 0.3449, 0.1799, 0.9647], ["O", 0.6387, 0.814, 0.9615], ["O", 0.8577, 0.7819, 0.8587], ["La", 0.1762, 0.7416, 0.928], ["O", 0.6459, 0.9374, 0.8746], ["Al", 0.0483, 0.9333, 0.7282], ["O", 0.6117, 0.2398, 0.8523], ["O", 0.8826, 0.0124, 0.9186], ["O", 0.4454, 0.6036, 0.7575], ["O", 0.8034, 0.3154, 0.9078], ["O", 0.5357, 0.2669, 0.6959], ["La", 0.6619, 0.4197, 0.8178], ["O", 0.9237, 0.5549, 0.8191], ["Al", 0.0247, 0.8532, 0.8776], ["La", 0.8419, 0.9946, 0.8508], ["O", 0.362, 0.9825, 0.6893], ["O", 0.8598, 0.7668, 0.7795], ["O", 0.0387, 0.4138, 0.754], ["O", 0.7118, 0.0046, 0.8064], ["O", 0.8484, 0.1899, 0.9609], ["Al", 0.8194, 0.3104, 0.6641], ["O", 0.6699, 0.3151, 0.6439], ["O", 0.8173, 0.1465, 0.7539], ["O", 0.361, 0.6967, 0.6436], ["O", 0.3302, 0.3038, 0.866], ["O", 0.4403, 0.4363, 0.8113], ["Al", 0.9742, 0.4954, 0.7848], ["O", 0.5122, 0.9971, 0.6427], ["O", 0.1396, 0.525, 0.9052], ["O", 0.7102, 0.7184, 0.9147], ["O", 0.1418, 0.6684, 0.7785], ["Al", 0.8317, 0.6414, 0.7522], ["La", 0.3563, 0.0778, 0.858], ["Al", 0.4883, 0.182, 0.9473], ["O", 0.6696, 0.5831, 0.7322], ["Al", 0.5285, 0.1283, 0.6724], ["O", 0.0049, 0.8183, 0.9145], ["La", 0.2885, 0.8183, 0.7355], ["Al", 0.7025, 0.6496, 0.8788], ["O", 0.5068, 0.2008, 0.9095], ["Al", 0.8357, 0.3463, 0.9458], ["Al", 0.5385, 0.9996, 0.8002]]}, "structure_after_r2scan": {"lattice_angstrom": [[9.228, 5.328, 0.0], [-9.228, 5.328, 0.0], [0.0, 0.0, 45.19]], "sites_fractional": [["Si", 0.9962, 0.4906, 0.607], ["Si", 0.167, 0.8322, 0.6055], ["Si", 0.0031, 0.9975, 0.6055], ["Si", 0.1648, 0.3271, 0.6063], ["Si", 0.3347, 0.666, 0.6057], ["Si", 0.3344, 0.1628, 0.6074], ["Si", 0.4966, 0.4992, 0.6068], ["Si", 0.6699, 0.8337, 0.6068], ["Si", 0.5023, 0.9968, 0.6052], ["Si", 0.6684, 0.3267, 0.6066], ["Si", 0.8329, 0.6619, 0.6079], ["Si", 0.8386, 0.1655, 0.6051], ["C", 0.1644, 0.6623, 0.5938], ["C", 0.3355, 0.9979, 0.5924], ["C", 0.1702, 0.1641, 0.5922], ["C", 0.3314, 0.4978, 0.5924], ["C", 0.5021, 0.8314, 0.592], ["C", 0.5016, 0.3315, 0.5943], ["C", 0.6674, 0.6652, 0.5938], ["C", 0.8353, 0.9979, 0.5923], ["C", 0.6683, 0.1631, 0.5922], ["C", 0.8323, 0.4957, 0.5931], ["C", 0.9988, 0.8282, 0.5924], ["C", 0.0015, 0.3312, 0.5915], ["Si", 0.1656, 0.6652, 0.5511], ["Si", 0.3335, 0.9998, 0.5507], ["Si", 0.1677, 0.1663, 0.5508], ["Si", 0.3327, 0.4995, 0.5508], ["Si", 0.5006, 0.833, 0.5504], ["Si", 0.5002, 0.333, 0.5514], ["Si", 0.667, 0.6667, 0.5513], ["Si", 0.8335, 0.9995, 0.5506], ["Si", 0.667, 0.1662, 0.5505], ["Si", 0.833, 0.4993, 0.5511], ["Si", 0.9993, 0.832, 0.5508], ["Si", 0.0004, 0.3333, 0.5504], ["C", 0.1667, 0.5, 0.5369], ["C", 0.3333, 0.8333, 0.5369], ["C", 0.1667, 1.0, 0.5369], ["C", 0.3333, 0.3333, 0.5369], ["C", 0.5, 0.6667, 0.5369], ["C", 0.5, 0.1667, 0.5369], ["C", 0.6667, 0.5, 0.5369], ["C", 0.8333, 0.8333, 0.5369], ["C", 0.6667, 1.0, 0.5369], ["C", 0.8333, 0.3333, 0.5369], ["C", 0.0, 0.6667, 0.5369], ["C", 0.0, 0.1667, 0.5369], ["Si", 0.1667, 0.5, 0.495], ["Si", 0.3333, 0.8333, 0.495], ["Si", 0.1667, 1.0, 0.495], ["Si", 0.3333, 0.3333, 0.495], ["Si", 0.5, 0.6667, 0.495], ["Si", 0.5, 0.1667, 0.495], ["Si", 0.6667, 0.5, 0.495], ["Si", 0.8333, 0.8333, 0.495], ["Si", 0.6667, 1.0, 0.495], ["Si", 0.8333, 0.3333, 0.495], ["Si", 0.0, 0.6667, 0.495], ["Si", 0.0, 0.1667, 0.495], ["C", 0.1667, 0.6667, 0.481], ["C", 0.3333, 0.0, 0.481], ["C", 0.1667, 0.1667, 0.481], ["C", 0.3333, 0.5, 0.481], ["C", 0.5, 0.8333, 0.481], ["C", 0.5, 0.3333, 0.481], ["C", 0.6667, 0.6667, 0.481], ["C", 0.8333, 0.0, 0.481], ["C", 0.6667, 0.1667, 0.481], ["C", 0.8333, 0.5, 0.481], ["C", 0.0, 0.8333, 0.481], ["C", 0.0, 0.3333, 0.481], ["Si", 0.1667, 0.6667, 0.4393], ["Si", 0.3333, 0.0, 0.4393], ["Si", 0.1667, 0.1667, 0.4393], ["Si", 0.3333, 0.5, 0.4393], ["Si", 0.5, 0.8333, 0.4393], ["Si", 0.5, 0.3333, 0.4393], ["Si", 0.6667, 0.6667, 0.4393], ["Si", 0.8333, 0.0, 0.4393], ["Si", 0.6667, 0.1667, 0.4393], ["Si", 0.8333, 0.5, 0.4393], ["Si", 0.0, 0.8333, 0.4393], ["Si", 0.0, 0.3333, 0.4393], ["C", 1.0, 0.5, 0.4255], ["C", 0.1667, 0.8333, 0.4255], ["C", 0.0, 0.0, 0.4255], ["C", 0.1667, 0.3333, 0.4255], ["C", 0.3333, 0.6667, 0.4255], ["C", 0.3333, 0.1667, 0.4255], ["C", 0.5, 0.5, 0.4255], ["C", 0.6667, 0.8333, 0.4255], ["C", 0.5, 1.0, 0.4255], ["C", 0.6667, 0.3333, 0.4255], ["C", 0.8333, 0.6667, 0.4255], ["C", 0.8333, 0.1667, 0.4255], ["Si", 1.0, 0.5, 0.3836], ["Si", 0.1667, 0.8333, 0.3836], ["Si", 0.0, 0.0, 0.3836], ["Si", 0.1667, 0.3333, 0.3836], ["Si", 0.3333, 0.6667, 0.3836], ["Si", 0.3333, 0.1667, 0.3836], ["Si", 0.5, 0.5, 0.3836], ["Si", 0.6667, 0.8333, 0.3836], ["Si", 0.5, 1.0, 0.3836], ["Si", 0.6667, 0.3333, 0.3836], ["Si", 0.8333, 0.6667, 0.3836], ["Si", 0.8333, 0.1667, 0.3836], ["C", 0.1667, 0.6667, 0.3696], ["C", 0.3333, 0.0, 0.3696], ["C", 0.1667, 0.1667, 0.3696], ["C", 0.3333, 0.5, 0.3696], ["C", 0.5, 0.8333, 0.3696], ["C", 0.5, 0.3333, 0.3696], ["C", 0.6667, 0.6667, 0.3696], ["C", 0.8333, 0.0, 0.3696], ["C", 0.6667, 0.1667, 0.3696], ["C", 0.8333, 0.5, 0.3696], ["C", 0.0, 0.8333, 0.3696], ["C", 0.0, 0.3333, 0.3696], ["H", 0.1667, 0.6667, 0.3459], ["H", 0.3333, 0.0, 0.3459], ["H", 0.1667, 0.1667, 0.3459], ["H", 0.3333, 0.5, 0.3459], ["H", 0.5, 0.8333, 0.3459], ["H", 0.5, 0.3333, 0.3459], ["H", 0.6667, 0.6667, 0.3459], ["H", 0.8333, 0.0, 0.3459], ["H", 0.6667, 0.1667, 0.3459], ["H", 0.8333, 0.5, 0.3459], ["H", 0.0, 0.8333, 0.3459], ["H", 0.0, 0.3333, 0.3459], ["Si", 0.9983, 0.5049, 0.9999], ["Si", 0.1679, 0.8388, 0.0018], ["Si", 0.0024, 0.0009, 0.0008], ["Si", 0.1641, 0.3353, 0.0003], ["Si", 0.3246, 0.6595, 0.998], ["Si", 0.333, 0.1695, 0.0003], ["Si", 0.5014, 0.5015, 0.0002], ["Si", 0.6601, 0.8308, 0.9988], ["Si", 0.4974, 0.0048, 0.9997], ["Si", 0.6676, 0.3371, 0.0012], ["Si", 0.8344, 0.6778, 0.9994], ["Si", 0.8337, 0.1707, 0.0001], ["C", 0.165, 0.6676, 0.0138], ["C", 0.3347, 0.0049, 0.015], ["C", 0.1661, 0.1696, 0.0138], ["C", 0.3323, 0.4993, 0.0135], ["C", 0.4942, 0.8332, 0.0116], ["C", 0.5009, 0.3354, 0.0141], ["C", 0.665, 0.6697, 0.0142], ["C", 0.8309, 0.0003, 0.012], ["C", 0.6672, 0.1689, 0.0141], ["C", 0.8323, 0.506, 0.0131], ["C", 0.0005, 0.8369, 0.0152], ["C", 0.9987, 0.3368, 0.0139], ["Si", 0.1664, 0.6663, 0.0555], ["Si", 0.3339, 0.001, 0.056], ["Si", 0.1669, 0.1671, 0.0557], ["Si", 0.3331, 0.4999, 0.0554], ["Si", 0.4983, 0.8328, 0.0547], ["Si", 0.5003, 0.3337, 0.0558], ["Si", 0.6664, 0.6673, 0.0556], ["Si", 0.8324, 0.9996, 0.0551], ["Si", 0.6667, 0.1668, 0.0558], ["Si", 0.8331, 0.5015, 0.0554], ["Si", 0.9998, 0.8338, 0.0561], ["Si", 0.9998, 0.3341, 0.0557], ["C", 0.1667, 0.5, 0.0695], ["C", 0.3333, 0.8333, 0.0695], ["C", 0.1667, 1.0, 0.0695], ["C", 0.3333, 0.3333, 0.0695], ["C", 0.5, 0.6667, 0.0695], ["C", 0.5, 0.1667, 0.0695], ["C", 0.6667, 0.5, 0.0695], ["C", 0.8333, 0.8333, 0.0695], ["C", 0.6667, 1.0, 0.0695], ["C", 0.8333, 0.3333, 0.0695], ["C", 0.0, 0.6667, 0.0695], ["C", 0.0, 0.1667, 0.0695], ["Si", 0.1667, 0.5, 0.1114], ["Si", 0.3333, 0.8333, 0.1114], ["Si", 0.1667, 1.0, 0.1114], ["Si", 0.3333, 0.3333, 0.1114], ["Si", 0.5, 0.6667, 0.1114], ["Si", 0.5, 0.1667, 0.1114], ["Si", 0.6667, 0.5, 0.1114], ["Si", 0.8333, 0.8333, 0.1114], ["Si", 0.6667, 1.0, 0.1114], ["Si", 0.8333, 0.3333, 0.1114], ["Si", 0.0, 0.6667, 0.1114], ["Si", 0.0, 0.1667, 0.1114], ["C", 0.1667, 0.6667, 0.1254], ["C", 0.3333, 0.0, 0.1254], ["C", 0.1667, 0.1667, 0.1254], ["C", 0.3333, 0.5, 0.1254], ["C", 0.5, 0.8333, 0.1254], ["C", 0.5, 0.3333, 0.1254], ["C", 0.6667, 0.6667, 0.1254], ["C", 0.8333, 0.0, 0.1254], ["C", 0.6667, 0.1667, 0.1254], ["C", 0.8333, 0.5, 0.1254], ["C", 0.0, 0.8333, 0.1254], ["C", 0.0, 0.3333, 0.1254], ["Si", 0.1667, 0.6667, 0.1672], ["Si", 0.3333, 0.0, 0.1672], ["Si", 0.1667, 0.1667, 0.1672], ["Si", 0.3333, 0.5, 0.1672], ["Si", 0.5, 0.8333, 0.1672], ["Si", 0.5, 0.3333, 0.1672], ["Si", 0.6667, 0.6667, 0.1672], ["Si", 0.8333, 0.0, 0.1672], ["Si", 0.6667, 0.1667, 0.1672], ["Si", 0.8333, 0.5, 0.1672], ["Si", 0.0, 0.8333, 0.1672], ["Si", 0.0, 0.3333, 0.1672], ["C", 1.0, 0.5, 0.181], ["C", 0.1667, 0.8333, 0.181], ["C", 0.0, 0.0, 0.181], ["C", 0.1667, 0.3333, 0.181], ["C", 0.3333, 0.6667, 0.181], ["C", 0.3333, 0.1667, 0.181], ["C", 0.5, 0.5, 0.181], ["C", 0.6667, 0.8333, 0.181], ["C", 0.5, 1.0, 0.181], ["C", 0.6667, 0.3333, 0.181], ["C", 0.8333, 0.6667, 0.181], ["C", 0.8333, 0.1667, 0.181], ["Si", 1.0, 0.5, 0.2229], ["Si", 0.1667, 0.8333, 0.2229], ["Si", 0.0, 0.0, 0.2229], ["Si", 0.1667, 0.3333, 0.2229], ["Si", 0.3333, 0.6667, 0.2229], ["Si", 0.3333, 0.1667, 0.2229], ["Si", 0.5, 0.5, 0.2229], ["Si", 0.6667, 0.8333, 0.2229], ["Si", 0.5, 1.0, 0.2229], ["Si", 0.6667, 0.3333, 0.2229], ["Si", 0.8333, 0.6667, 0.2229], ["Si", 0.8333, 0.1667, 0.2229], ["C", 0.1667, 0.6667, 0.2368], ["C", 0.3333, 0.0, 0.2368], ["C", 0.1667, 0.1667, 0.2368], ["C", 0.3333, 0.5, 0.2368], ["C", 0.5, 0.8333, 0.2368], ["C", 0.5, 0.3333, 0.2368], ["C", 0.6667, 0.6667, 0.2368], ["C", 0.8333, 0.0, 0.2368], ["C", 0.6667, 0.1667, 0.2368], ["C", 0.8333, 0.5, 0.2368], ["C", 0.0, 0.8333, 0.2368], ["C", 0.0, 0.3333, 0.2368], ["H", 0.1667, 0.6667, 0.2605], ["H", 0.3333, 0.0, 0.2605], ["H", 0.1667, 0.1667, 0.2605], ["H", 0.3333, 0.5, 0.2605], ["H", 0.5, 0.8333, 0.2605], ["H", 0.5, 0.3333, 0.2605], ["H", 0.6667, 0.6667, 0.2605], ["H", 0.8333, 0.0, 0.2605], ["H", 0.6667, 0.1667, 0.2605], ["H", 0.8333, 0.5, 0.2605], ["H", 0.0, 0.8333, 0.2605], ["H", 0.0, 0.3333, 0.2605], ["O", 0.8503, 0.1761, 0.6413], ["O", 0.4099, 0.8934, 0.9037], ["O", 0.4903, 0.7858, 0.6969], ["O", 0.9758, 0.4691, 0.6436], ["O", 0.2873, 0.5122, 0.8404], ["O", 0.7377, 0.4979, 0.8771], ["La", 0.6619, 0.2426, 0.7374], ["Al", 0.6779, 0.3226, 0.8891], ["O", 0.8732, 0.4066, 0.6984], ["O", 0.8446, 0.462, 0.7661], ["O", 0.4592, 0.2839, 0.7588], ["O", 0.8382, 0.7087, 0.9644], ["Al", 0.0525, 0.159, 0.9401], ["O", 0.9611, 0.3189, 0.8083], ["O", 0.9834, 0.4975, 0.9632], ["O", 0.1624, 0.5841, 0.7046], ["O", 0.188, 0.2799, 0.9151], ["Al", 0.5774, 0.6497, 0.94], ["O", 0.4178, 0.9002, 0.8278], ["La", 0.1568, 0.8085, 0.8091], ["La", 0.701, 0.8359, 0.7616], ["O", 0.2901, 0.0698, 0.8089], ["O", 0.4833, 0.5009, 0.6427], ["Al", 0.2561, 0.4716, 0.9317], ["La", 0.6563, 0.9995, 0.924], ["Al", 0.1855, 0.2209, 0.879], ["O", 0.2984, 0.6271, 0.9623], ["La", 0.4244, 0.7417, 0.8699], ["O", 0.6663, 0.8465, 0.6436], ["O", 0.1756, 0.8524, 0.9669], ["Al", 0.025, 0.417, 0.7178], ["O", 0.0124, 0.0075, 0.9641], ["O", 0.0397, 0.2628, 0.7065], ["O", 0.9853, 0.7249, 0.728], ["O", 0.7007, 0.1314, 0.6874], ["O", 0.3412, 0.149, 0.644], ["O", 0.9457, 0.9886, 0.7331], ["O", 0.6511, 0.1795, 0.7928], ["O", 0.214, 0.9731, 0.7527], ["La", 0.8994, 0.0362, 0.6773], ["La", 0.017, 0.6675, 0.6768], ["Al", 0.2892, 0.1409, 0.7735], ["O", 0.4206, 0.4273, 0.7058], ["O", 0.6711, 0.3249, 0.9633], ["La", 0.2812, 0.4628, 0.7881], ["O", 0.4303, 0.5948, 0.9161], ["Al", 0.5059, 0.8297, 0.6597], ["O", 0.0086, 0.9959, 0.641], ["O", 0.0435, 0.2339, 0.862], ["O", 0.5729, 0.628, 0.86], ["O", 0.5103, 0.5051, 0.9644], ["Al", 0.8144, 0.1693, 0.793], ["Al", 0.8979, 0.8471, 0.9361], ["O", 0.831, 0.6486, 0.6445], ["La", 0.0301, 0.4386, 0.8614], ["Al", 0.4275, 0.4653, 0.847], ["O", 0.1346, 0.0387, 0.8723], ["Al", 0.0161, 0.1854, 0.7447], ["O", 0.0939, 0.9466, 0.6909], ["O", 0.1688, 0.214, 0.767], ["O", 0.5095, 0.9096, 0.7655], ["O", 0.5047, 0.0316, 0.9632], ["O", 0.1486, 0.3273, 0.9635], ["Al", 0.2355, 0.9966, 0.6661], ["O", 0.1703, 0.8418, 0.642], ["Al", 0.4994, 0.4496, 0.7406], ["O", 0.1565, 0.3178, 0.6418], ["La", 0.6193, 0.4659, 0.6766], ["O", 0.1633, 0.7984, 0.8619], ["La", 0.2857, 0.4784, 0.6764], ["O", 0.3471, 0.1791, 0.9644], ["O", 0.6449, 0.8182, 0.9617], ["O", 0.878, 0.7875, 0.8599], ["La", 0.1887, 0.7393, 0.9286], ["O", 0.6593, 0.938, 0.8767], ["Al", 0.0645, 0.9178, 0.7291], ["O", 0.6375, 0.2416, 0.8537], ["O", 0.9074, 0.0204, 0.9179], ["O", 0.4813, 0.5899, 0.7579], ["O", 0.817, 0.3131, 0.9092], ["O", 0.5418, 0.2466, 0.6968], ["La", 0.6898, 0.4211, 0.8173], ["O", 0.9616, 0.5558, 0.8196], ["Al", 0.046, 0.851, 0.8775], ["La", 0.8629, 0.9986, 0.855], ["O", 0.3591, 0.9684, 0.6885], ["O", 0.8208, 0.7226, 0.7775], ["O", 0.0516, 0.3888, 0.7547], ["O", 0.7239, 0.9893, 0.8085], ["O", 0.8387, 0.1878, 0.9627], ["Al", 0.8226, 0.2979, 0.664], ["O", 0.6744, 0.3061, 0.6439], ["O", 0.8327, 0.1262, 0.7566], ["O", 0.3508, 0.6842, 0.6421], ["O", 0.3627, 0.3039, 0.8661], ["O", 0.4808, 0.4389, 0.8123], ["Al", 0.0004, 0.4798, 0.786], ["O", 0.5096, 0.9889, 0.6423], ["O", 0.1578, 0.5219, 0.9053], ["O", 0.7264, 0.7239, 0.9151], ["O", 0.1821, 0.6371, 0.7807], ["Al", 0.8398, 0.6138, 0.7514], ["La", 0.3846, 0.0742, 0.8614], ["Al", 0.4934, 0.183, 0.9477], ["O", 0.6838, 0.5227, 0.7293], ["Al", 0.5311, 0.1079, 0.674], ["O", 0.0167, 0.813, 0.9145], ["La", 0.332, 0.8045, 0.7302], ["Al", 0.7247, 0.653, 0.8797], ["O", 0.5241, 0.2043, 0.9101], ["Al", 0.8403, 0.3458, 0.9471], ["Al", 0.5495, 0.9872, 0.8013]]}, "definitions": "The barrier for holes is the channel's valence edge less the insulator's, and that for electrons is the insulator's conduction edge less the channel's. By our own rule, the glass's valence edge passes over one filled level for every 20 anions, which in oxides usually puts it 0.2 to 0.7 eV under the highest, and with nitrogen can put it further. Its conduction edge passes over up to as many empty levels that are spread over fewer than ten atoms.", "run_times": ["r²SCAN and HSE06 on the channel's crystal (8 atoms): 8 s on 16 vCPUs (Intel Xeon).", "melt, quench and vibrations of the glass with PET-MAD, 6 runs (105 atoms): 1,071 to 1,302 s each on 4 vCPUs (Intel Xeon).", "r²SCAN relaxation of the glass in the DFT code, 6 runs (105 atoms): 210 to 512 s each on 16 vCPUs (AMD EPYC, Intel Xeon).", "levels of the glass in the DFT code, once with HSE06 and twice with dielectric-dependent PBE0, 6 runs (105 atoms): 208 to 375 s each on 16 vCPUs (AMD EPYC).", "melt and quench of the insulator on the channel with PET-MAD, 10 runs (280 atoms): 1,265 to 1,733 s each on 16 vCPUs (AMD EPYC).", "r²SCAN relaxation of the stack in the DFT code, 10 runs (376 atoms): 306 to 637 s each on 16 vCPUs (Intel Xeon)."]}